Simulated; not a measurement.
{"formula": "Li2InCrO4", "space_group": "I-4m2", "property": "refractive index and optical absorption", "method": {"name": "r²SCAN+U by independent particles, moved to HSE06's gap, without excitons, local fields, phonons or spin–orbit coupling", "program": "dft", "known_error": "We have no test on magnets, and in our tests on 54 other crystals with direct gaps over 1.2 eV, it missed the refractive index measured below the gap by 3% on average."}, "notes": ["In a magnet one shift for all transitions is crude, and those within an ion's own shell, which colour many such crystals, are missing.", "Spin–orbit coupling, which is left out, may change the gap and this spectrum.", "The onsets share the error of HSE06's gap. In our tests on 44 magnetic insulators of 3d metals, HSE06 missed the measured gap, mostly an edge of absorption, by 0.7 eV on average, and was usually too wide.", "The remaining notes are on the crystal's structure and ground state.", "In our tests on oxides, the gap in r²SCAN with a U missed measured ones by 0.5 eV on average, and was about as often too wide as too narrow.", "r²SCAN+U can choose the wrong magnetic order, or give one to a crystal that really has none."], "caution": "Some of these results are doubtful; see the notes after them.", "values": {"refractive_index_at_long_wavelengths": 1.95, "electronic_permittivity": 3.8, "refractive_index_at_589_nm": 1.99, "birefringence_at_long_wavelengths": 0.004, "birefringence_at_589_nm": 0.002, "abbe_number": 34, "onset_of_direct_absorption_at_1_per_μm_eV": 4.61, "onset_above_band_gap_eV": 0.3, "onset_of_direct_absorption_at_10_per_μm_eV": 5.54, "direct_absorption_at_589_nm_per_μm": 0, "efficiency_of_an_ideal_solar_cell_0.5_μm_thick_by_direct_absorption_percent": 0.0}, "structure": {"cell": {"a": 4.144, "c": 9.179}, "sites": [["Li", "2a", 0, 0, 0], ["Li", "2c", 0, 0.5, 0.25], ["In", "2b", 0, 0, 0.5], ["Cr", "2d", 0, 0.5, 0.75], ["O", "4e", 0, 0, 0.2585], ["O", "4f", 0, 0.5, 0.5335]], "relaxed_in": "r²SCAN+U (U = 1 eV on Cr)", "starting_structure": "a calculated one from the Alexandria database"}, "ground_state": {"method": "r²SCAN+U", "program": "dft", "energy_above_hull_meV_per_atom": 64, "magnetic_order": "antiferromagnetic"}, "notes_on_the_results": {"notes": ["Every transition is moved up by 1.50 eV, which makes the least direct gap 4.32 eV, as in HSE06. That is also its band gap.", "The transition across r²SCAN+U's least direct gap is weak: its Kane energy 2|p|²/m is 0.03 eV, as a mean over polarisations (0.05 across c and 0.00 along c). The first transition at that point whose mean Kane energy is 1 eV or more lies 1.29 eV higher.", "Some polarisation reaches 1 per μm at 4.48 eV, and at 5.22 eV all of them do, a spread of 0.74 eV. By axis, it is first reached at 4.51 eV across c and 5.22 eV along c.", "Up to 11 eV, the mean ε₂, smoothed by 0.1 eV, has peaks of 0.40 at 4.9 eV, 5.2 at 6.5 eV and 5.5 at 7.7 eV.", "The order of its spins splits polarisations that the given structure makes alike, so the spread of the onsets is unsure, and the birefringence may owe something to that order."]}, "run_times": {"this_property": ["HSE06 single point with band energies (16 atoms, 48 k-points, bands at 5 k-points, spin-polarised): 57 s on 16 vCPUs (Intel Xeon).", "r²SCAN+U single point with independent-particle optics (16 atoms, 240 k-points, 120-point k-mesh for the optics, 107 bands, k·p interpolation between the k-points, spin-polarised): 55 s on 16 vCPUs (Intel Xeon).", "r²SCAN+U single point with independent-particle optics (16 atoms, 240 k-points, 1 k-point for the optics, 33 empty bands, spin-polarised): 46 s on 16 vCPUs (Intel Xeon).", "Together these used 42 vCPU-minutes."]}}